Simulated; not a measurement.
{"series": "The ions of ZrCl₃₋ₙBrₙ, in the gas", "what_changes": "the number of Cl ligands that Br replaces, n", "about": "These values are gathered from the members' own records, and the series may have further members that aren't given here. A pair of members is compared in the methods that have both. The methods disagree on it if two put it in opposite orders, each by more than any stated margin, and it's otherwise too close to tell if one is within that margin. Signs are counted likewise. A percentage is null where the mean size is within the margin. Agreement between methods doesn't show that they're right.", "quantities": [{"quantity": "the vertical ionisation energy, in eV", "methods_and_checks": ["Single points in PySCF, in a triple-zeta basis with diffuse functions (quadruple zeta for CCSD(T)), on ωB97X-D3(BJ) structures, with a shared spin–orbit shift and, unless the value is vertical, zero-point energy. A member may never have been made. The check that follows covers only the members that are marked as within it. On 24 measured vertical ionisation energies of transition metals' compounds (d⁰ and d¹⁰ halides and oxides, metallocenes and two carbonyls), ωB97M-V is off by a mean of 0.22 eV (2.3%), which passes the limit of 5% that was set beforehand, as do its trends."], "members": [{"member": "ZrCl3", "note": "It's within the check.", "ωB97M-V": 8.09, "PBE0-D3(BJ)": 8.06, "r²SCAN-D4": 8.0, "B2GP-PLYP-D3(BJ)": 8.03, "CCSD(T)": 8.08}, {"member": "ZrCl2Br", "note": "It's within the check.", "ωB97M-V": 8.03, "PBE0-D3(BJ)": 7.98, "r²SCAN-D4": 7.92, "B2GP-PLYP-D3(BJ)": 7.94, "CCSD(T)": 8.0}, {"member": "ZrClBr2", "note": "It's within the check.", "ωB97M-V": 7.98, "PBE0-D3(BJ)": 7.9, "r²SCAN-D4": 7.85, "B2GP-PLYP-D3(BJ)": 7.85, "CCSD(T)": 7.92}, {"member": "ZrBr3", "note": "It's within the check.", "ωB97M-V": 7.93, "PBE0-D3(BJ)": 7.83, "r²SCAN-D4": 7.77, "B2GP-PLYP-D3(BJ)": 7.77, "CCSD(T)": 7.85}], "agreement": {"margin": 0.05, "all methods": {"on_each_member's_sign": {"agree": 4, "disagree": 0}, "on_each_pair's_order": {"agree": 4, "disagree": 0, "too_close_to_tell": 2}}, "PBE0-D3(BJ) against ωB97M-V": {"on_each_member's_sign": {"agree": 4, "disagree": 0}, "on_each_pair's_order": {"agree": 4, "disagree": 0, "too_close_to_tell": 2}, "mean_difference": -0.065, "mean_absolute_difference_as_percent_of_the_mean_size": 0.8, "mean_absolute_difference_in_changes_between_members_as_percent_of_their_mean_size": 45.3}, "r²SCAN-D4 against ωB97M-V": {"on_each_member's_sign": {"agree": 4, "disagree": 0}, "on_each_pair's_order": {"agree": 4, "disagree": 0, "too_close_to_tell": 2}, "mean_difference": -0.123, "mean_absolute_difference_as_percent_of_the_mean_size": 1.5, "mean_absolute_difference_in_changes_between_members_as_percent_of_their_mean_size": 43.4}, "B2GP-PLYP-D3(BJ) against ωB97M-V": {"on_each_member's_sign": {"agree": 4, "disagree": 0}, "on_each_pair's_order": {"agree": 4, "disagree": 0, "too_close_to_tell": 2}, "mean_difference": -0.11, "mean_absolute_difference_as_percent_of_the_mean_size": 1.4, "mean_absolute_difference_in_changes_between_members_as_percent_of_their_mean_size": 64.2}, "CCSD(T) against ωB97M-V": {"on_each_member's_sign": {"agree": 4, "disagree": 0}, "on_each_pair's_order": {"agree": 4, "disagree": 0, "too_close_to_tell": 2}, "mean_difference": -0.045, "mean_absolute_difference_as_percent_of_the_mean_size": 0.6, "mean_absolute_difference_in_changes_between_members_as_percent_of_their_mean_size": 45.3}}}, {"quantity": "the adiabatic ionisation energy, in eV", "methods_and_checks": ["Single points in PySCF, in a triple-zeta basis with diffuse functions (quadruple zeta for CCSD(T)), on ωB97X-D3(BJ) structures, with a shared spin–orbit shift and, unless the value is vertical, zero-point energy. A member may never have been made. Each ion has the lowest form that any start reached. Other isomers weren't searched for, and may lie lower. The check that follows covers only the members that are marked as within it. On 23 measured adiabatic ionisation energies of transition metals' compounds (small oxides, carbonyls, Cp compounds and three monofluorides), ωB97M-V is off by a mean of 0.22 eV (2.9%), which passes the limit of 5% that was set beforehand, as do its trends."], "members": [{"member": "ZrCl3", "ωB97M-V": 7.89, "PBE0-D3(BJ)": 7.81, "r²SCAN-D4": 7.77, "B2GP-PLYP-D3(BJ)": 7.83, "CCSD(T)": 7.88}, {"member": "ZrCl2Br", "ωB97M-V": 7.84, "PBE0-D3(BJ)": 7.75, "r²SCAN-D4": 7.71, "B2GP-PLYP-D3(BJ)": 7.75, "CCSD(T)": 7.82}, {"member": "ZrClBr2", "ωB97M-V": 7.79, "PBE0-D3(BJ)": 7.68, "r²SCAN-D4": 7.65, "B2GP-PLYP-D3(BJ)": 7.67, "CCSD(T)": 7.76}, {"member": "ZrBr3", "ωB97M-V": 7.75, "PBE0-D3(BJ)": 7.62, "r²SCAN-D4": 7.59, "B2GP-PLYP-D3(BJ)": 7.59, "CCSD(T)": 7.7}], "agreement": {"margin": 0.05, "all methods": {"on_each_member's_sign": {"agree": 4, "disagree": 0}, "on_each_pair's_order": {"agree": 3, "disagree": 0, "too_close_to_tell": 3}}, "PBE0-D3(BJ) against ωB97M-V": {"on_each_member's_sign": {"agree": 4, "disagree": 0}, "on_each_pair's_order": {"agree": 3, "disagree": 0, "too_close_to_tell": 3}, "mean_difference": -0.103, "mean_absolute_difference_as_percent_of_the_mean_size": 1.3, "mean_absolute_difference_in_changes_between_members_as_percent_of_their_mean_size": 36.2}, "r²SCAN-D4 against ωB97M-V": {"on_each_member's_sign": {"agree": 4, "disagree": 0}, "on_each_pair's_order": {"agree": 3, "disagree": 0, "too_close_to_tell": 3}, "mean_difference": -0.137, "mean_absolute_difference_as_percent_of_the_mean_size": 1.8, "mean_absolute_difference_in_changes_between_members_as_percent_of_their_mean_size": 27.7}, "B2GP-PLYP-D3(BJ) against ωB97M-V": {"on_each_member's_sign": {"agree": 4, "disagree": 0}, "on_each_pair's_order": {"agree": 3, "disagree": 0, "too_close_to_tell": 3}, "mean_difference": -0.107, "mean_absolute_difference_as_percent_of_the_mean_size": 1.4, "mean_absolute_difference_in_changes_between_members_as_percent_of_their_mean_size": 70.2}, "CCSD(T) against ωB97M-V": {"on_each_member's_sign": {"agree": 4, "disagree": 0}, "on_each_pair's_order": {"agree": 3, "disagree": 0, "too_close_to_tell": 3}, "mean_difference": -0.0275, "mean_absolute_difference_as_percent_of_the_mean_size": 0.4, "mean_absolute_difference_in_changes_between_members_as_percent_of_their_mean_size": 27.7}}}, {"quantity": "the adiabatic electron affinity, in eV", "methods_and_checks": ["Single points in PySCF, in a triple-zeta basis with diffuse functions (quadruple zeta for CCSD(T)), on ωB97X-D3(BJ) structures, with a shared spin–orbit shift and, unless the value is vertical, zero-point energy. A member may never have been made. Each ion has the lowest form that any start reached. Other isomers weren't searched for, and may lie lower. The check that follows covers only the members that are marked as within it. On 36 measured adiabatic electron affinities of transition metals' compounds (mostly oxides and carbonyls, with only two halides), ωB97M-V is off by a mean of 0.20 eV (9.8%), which passes the limit of 12% that was set beforehand, as do its trends."], "members": [{"member": "ZrCl3", "note": "The methods disagree on the spin of ZrCl3⁻: the triplet is lower in PBE0-D3(BJ), by up to 0.02 eV. The relaxed ZrCl3⁻ is taken as the singlet in every method. In the reference determinant of B2GP-PLYP-D3(BJ), ZrCl3⁻ is a mixture of spins (⟨S²⟩ is 0.62, against 0.00 for a pure singlet), which makes B2GP-PLYP-D3(BJ) less sure.", "ωB97M-V": 1.42, "PBE0-D3(BJ)": 1.29, "r²SCAN-D4": 1.28, "B2GP-PLYP-D3(BJ)": 1.3, "CCSD(T)": 1.45}, {"member": "ZrCl2Br", "note": "The methods disagree on the spin of ZrCl2Br⁻: the triplet is lower in PBE0-D3(BJ) and r²SCAN-D4, by up to 0.07 eV. The relaxed ZrCl2Br⁻ is taken as the singlet in every method. In ωB97M-V, ZrCl2Br⁻ is a mixture of spins (⟨S²⟩ is 0.33, against 0.00 for a pure singlet), and no energy is corrected for that.", "ωB97M-V": 1.46, "PBE0-D3(BJ)": 1.34, "r²SCAN-D4": 1.34, "B2GP-PLYP-D3(BJ)": 1.33, "CCSD(T)": 1.43}, {"member": "ZrClBr2", "note": "The singlet of ZrClBr2⁻ lies too close to its triplet to be sure of its spin.", "ωB97M-V": 1.5, "PBE0-D3(BJ)": 1.48, "r²SCAN-D4": 1.44, "B2GP-PLYP-D3(BJ)": 1.38, "CCSD(T)": 1.43}, {"member": "ZrBr3", "note": "The singlet of ZrBr3⁻ lies too close to its triplet to be sure of its spin.", "ωB97M-V": 1.55, "PBE0-D3(BJ)": 1.52, "r²SCAN-D4": 1.48, "B2GP-PLYP-D3(BJ)": 1.41, "CCSD(T)": 1.48}], "agreement": {"margin": 0.05, "all methods": {"on_each_member's_sign": {"agree": 4, "disagree": 0}, "on_each_pair's_order": {"agree": 0, "disagree": 0, "too_close_to_tell": 6}}, "PBE0-D3(BJ) against ωB97M-V": {"on_each_member's_sign": {"agree": 4, "disagree": 0}, "on_each_pair's_order": {"agree": 3, "disagree": 0, "too_close_to_tell": 3}, "mean_difference": -0.075, "mean_absolute_difference_as_percent_of_the_mean_size": 5.1, "mean_absolute_difference_in_changes_between_members_as_percent_of_their_mean_size": 97.7}, "r²SCAN-D4 against ωB97M-V": {"on_each_member's_sign": {"agree": 4, "disagree": 0}, "on_each_pair's_order": {"agree": 3, "disagree": 0, "too_close_to_tell": 3}, "mean_difference": -0.0975, "mean_absolute_difference_as_percent_of_the_mean_size": 6.6, "mean_absolute_difference_in_changes_between_members_as_percent_of_their_mean_size": 67.4}, "B2GP-PLYP-D3(BJ) against ωB97M-V": {"on_each_member's_sign": {"agree": 4, "disagree": 0}, "on_each_pair's_order": {"agree": 3, "disagree": 0, "too_close_to_tell": 3}, "mean_difference": -0.128, "mean_absolute_difference_as_percent_of_the_mean_size": 8.6, "mean_absolute_difference_in_changes_between_members_as_percent_of_their_mean_size": 16.3}, "CCSD(T) against ωB97M-V": {"on_each_member's_sign": {"agree": 4, "disagree": 0}, "on_each_pair's_order": {"agree": 0, "disagree": 0, "too_close_to_tell": 6}, "mean_difference": -0.035, "mean_absolute_difference_as_percent_of_the_mean_size": 3.4, "mean_absolute_difference_in_changes_between_members_as_percent_of_their_mean_size": 79.1}}}, {"quantity": "the peak of the total cross section for ionisation by electrons, in Å²", "methods_and_checks": ["The binary-encounter-Bethe (BEB) model, on PySCF's Hartree–Fock orbitals with its threshold moved to DFT's ionisation energy, or on G₀W₀'s levels from ωB97X-D3(BJ). Both have core potentials beyond Ne. On 1 measured peak cross section of a transition metal's compound, BEB on Hartree–Fock's levels is off by 0.30 Å² (2.0%), but that is too few to judge."], "members": [{"member": "ZrCl3", "BEB on Hartree–Fock's levels": 13.1, "BEB on G₀W₀'s levels": 14.7}, {"member": "ZrCl2Br", "BEB on Hartree–Fock's levels": 13.9, "BEB on G₀W₀'s levels": 15.6}, {"member": "ZrClBr2", "BEB on Hartree–Fock's levels": 14.8, "BEB on G₀W₀'s levels": 16.5}, {"member": "ZrBr3", "BEB on Hartree–Fock's levels": 15.7, "BEB on G₀W₀'s levels": 17.4}], "agreement": {"BEB on G₀W₀'s levels against BEB on Hartree–Fock's levels": {"on_each_member's_sign": {"agree": 4, "disagree": 0}, "on_each_pair's_order": {"agree": 6, "disagree": 0}, "mean_difference": 1.67, "mean_absolute_difference_as_percent_of_the_mean_size": 11.7, "mean_absolute_difference_in_changes_between_members_as_percent_of_their_mean_size": 3.4}}}, {"quantity": "the mean static electronic polarisability, in Å³", "methods_and_checks": ["ωB97M-V without its VV10 term, in PySCF, with all electrons in x2c-TZVPPall and diffuse functions. The polarisability is the electronic part alone, from the dipole in small static fields. The check that follows covers only the members that are marked as within it. On 16 measured polarisabilities (of hydrides, halides, three metallocenes and OsO4), ωB97M-V is off by a mean of 0.31 Å³ (3.6%), which passes the limit of 6% that was set beforehand, as do its trends."], "members": [{"member": "ZrCl3", "ωB97M-V": 12.7}, {"member": "ZrCl2Br", "ωB97M-V": 13.8}, {"member": "ZrClBr2", "ωB97M-V": 15.0}, {"member": "ZrBr3", "ωB97M-V": 16.1}]}]}